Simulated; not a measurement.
{"formula": "Cs2GaH3P4O14", "space_group": "P2_1/c", "property": "orbital make-up of the electronic states", "method": {"name": "r²SCAN, with Löwdin's projections of the states", "program": "our DFT code", "known_error": "In our tests on 61 crystals, our DFT code and VASP agreed within 0.05 eV on a centre and 1 point on a share nine times in ten, but another choice of orbitals often changes a share by 10 to 60% of itself, and typically moves a centre by 0.1 eV, or by 0.3 for an early metal's d and 0.7 for a metal's p."}, "notes": ["Our DFT code projects the states on free atoms' orbitals, made orthogonal by Löwdin's method, and our own script averages over energy, so counts and shares are approximate.", "A shell's centre is the mean energy of the middle 80% of its filled states, over all its element's atoms, and its marks are the means around their 10% and 90% points. Its count includes its share of the bonds, so a formally empty shell has one too.", "What a shell has below the lowest energy that is counted, as in the 2s bands of N, O and F, is left out, so its count can be short.", "Energies are from the valence-band top, and states are counted down to −12 eV, or −17 for Cs 5p and Ga 4s. A shell may have gaps between its marks, so its centre is a mean and needn't be a level. Weight in a distant band can pull a mark far out, and the centre too.", "The shares of the highest filled and the lowest empty state are means over any states that are degenerate with them. Those within 0.3 eV can differ, since a flatter band nearby can outweigh that state.", "The empty d shell of Cs isn't projected on, so the other atoms' shares take in part of that weight.", "These states are calculated without spin–orbit coupling, which would split Cs 5p.", "The remaining notes are on the crystal's structure and ground state.", "The gap in r²SCAN is typically 20 to 30% too narrow, by our tests."], "caution": "Some of these results are doubtful; see the notes after them.", "values": {"filled_shells": {"Cs 5p": {"electrons_per_atom": 6.0, "centre_eV": -5.53, "lower_mark_eV": -5.8, "upper_mark_eV": -4.6}, "Ga 4s": {"electrons_per_atom": 0.5, "centre_eV": -7.21, "lower_mark_eV": -8.8, "upper_mark_eV": -3.2}, "Ga 4p": {"electrons_per_atom": 0.8, "centre_eV": -5.09, "lower_mark_eV": -7.1, "upper_mark_eV": -2.0}, "H 1s": {"electrons_per_atom": 0.4, "centre_eV": -7.48, "lower_mark_eV": -9.3, "upper_mark_eV": -4.4}, "P 3p": {"electrons_per_atom": 1.1, "centre_eV": -5.21, "lower_mark_eV": -8.8, "upper_mark_eV": -2.0}, "O 2p": {"electrons_per_atom": 5.0, "centre_eV": -2.68, "lower_mark_eV": -7.0, "upper_mark_eV": -0.4}}, "shares_within_0.3_eV_of_the_valence_band_top_percent": {"O 2p": 98, "the rest": 2}, "shares_within_0.3_eV_of_the_conduction_band_bottom_percent": {"Ga 4s": 13, "O 2p": 5, "H 1s": 2, "P 3p": 2, "the rest": 78}, "shares_of_the_highest_filled_state_percent": {"O 2p": 98, "the rest": 2}, "shares_of_the_lowest_empty_state_percent": {"Ga 4s": 12, "O 2p": 3, "H 1s": 2, "P 3p": 1, "the rest": 82}}, "structure": {"cell": {"a": 5.089, "b": 7.975, "c": 17, "beta": 100.11}, "sites": [["Cs", "4e", 0.0208, 0.0938, 0.6357], ["Ga", "2a", 0, 0, 0], ["H", "2d", 0.5, 0, 0.5], ["H", "4e", 0.3443, 0.6866, 0.232], ["P", "4e", 0.3363, 0.5672, 0.6746], ["P", "4e", 0.4683, 0.224, 0.958], ["O", "4e", 0.1254, 0.0212, 0.1159], ["O", "4e", 0.2085, 0.7275, 0.7064], ["O", "4e", 0.2, 0.2055, 0.9841], ["O", "4e", 0.3033, 0.6409, 0.4864], ["O", "4e", 0.4381, 0.1395, 0.8714], ["O", "4e", 0.4738, 0.5899, 0.0545], ["O", "4e", 0.4725, 0.0373, 0.2424]], "relaxed_in": "r²SCAN", "starting_structure": "a calculated one from the Materials Project"}, "ground_state": {"method": "r²SCAN", "program": "our DFT code", "energy_above_hull_meV_per_atom": 0, "magnetic_order": "none"}, "notes_on_the_results": {"notes": ["The highest energy at which Cs 5p holds most of the states is −5.31 eV, with no empty range between that and the next filled states.", "The rest of the states lies in shells that aren't named, such as most elements' outer s, or in no orbital, as between the atoms. At the conduction-band bottom it is so large that the named shells are a poor description. Most metals' empty p shells aren't projected on, so their neighbours' counts and shares take in part of that weight."]}, "run_times": {"this_property": ["Our DFT code, r²SCAN single point with density of states (48 atoms, 60 k-points, 308-point k-mesh for the density of states): 1.8 min on 16 vCPUs (AMD EPYC)."]}}